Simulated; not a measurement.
{"formula": "CuMg2IrO6", "space_group": "P2_1/c", "property": "relaxed structure and formation energy", "method": {"name": "r²SCAN+U (U = 3 eV on Cu)", "program": "dft", "known_error": "On oxides, oxysalts and halides of mono- and divalent Cu in our tests, each left out of the fit of its elements' energies, it missed measured formation enthalpies by 0.02 eV per atom on average. Its competing phases and elements may have used any of our builds. Put on one zero, their energies agreed within 0.13 meV per atom in nine of ten, but about one magnetic run in fifty ended in another state."}, "notes": ["The values with spin–orbit coupling rest on a further run, with no atom moved and the spins started along c. All the others leave it out.", "The hull is built from a list of measured and predicted phases of these elements, in the same method. Most of those were relaxed by a learned potential and then loosely by DFT, which in a few left the potential's cell as it was.", "The energies of the metals with a U, and of O₂, F₂ and Cl₂, each have a shift that is fitted to measured formation enthalpies.", "A label such as O1 counts that element's sites, in the structure's order.", "Our list of phases has no other structure of this formula, so none was compared.", "The relaxed crystal is itself among the listed phases, one from the Materials Project.", "Its two gaps alone don't show whether spin–orbit coupling has inverted the bands.", "The magnetic orders were compared without spin–orbit coupling, which is strong on Ir, and can change which is lowest.", "r²SCAN+U can choose the wrong magnetic order, or give one to a crystal that really has none.", "Where Cu is beyond divalent, the gap and the moments can be false: r²SCAN with a U gave both to LaCuO₃, whose films are paramagnetic metals (Wang et al., arXiv:2504.07369, 2025)."], "caution": "Some of these results are doubtful; see the notes after them.", "structure": {"cell": {"a": 4.849, "b": 5.119, "c": 9.607, "beta": 119.59}, "sites": [["Cu", "2a", 0, 0, 0], ["Mg", "4e", 0.204, 0.0659, 0.7438], ["Ir", "2d", 0.5, 0, 0.5], ["O", "4e", 0.1251, 0.2031, 0.4286], ["O", "4e", 0.2032, 0.7044, 0.401], ["O", "4e", 0.4638, 0.0882, 0.2981]], "relaxed_in": "r²SCAN+U (U = 3 eV on Cu)", "before_relaxation": {"source": "a calculated one from the Materials Project", "space_group": "P2_1/c", "cell": {"a": 5.073, "b": 5.303, "c": 9.166, "beta": 122.65}, "sites": [["Cu", "2a", 0, 0, 0], ["Mg", "4e", 0.2315, 0.0692, 0.7471], ["Ir", "2d", 0.5, 0, 0.5], ["O", "4e", 0.1123, 0.1825, 0.428], ["O", "4e", 0.2497, 0.6893, 0.421], ["O", "4e", 0.4085, 0.0734, 0.265]]}}, "values": {"formation_energy_eV_per_atom": -1.681, "energy_above_hull_meV_per_atom": 47, "band_gap_eV": 0.19, "gap_is_direct": true, "least_direct_gap_eV": 0.19, "density_g_per_cm3": 6.41, "volume_Å3_per_atom": 10.37, "magnetic_order": "antiferromagnetic", "kind_of_order_is_decided_in_this_method": true, "net_moment_μB_per_formula_unit": 0.0, "formation_energy_with_spin_orbit_eV_per_atom": -1.69, "band_gap_with_spin_orbit_eV": 0.25, "dimensions_of_bonding": 3, "is_polar": false, "nearest_neighbours_Å": {"Cu–O": 1.89, "Ir–O": 1.9, "Mg–O": 2.01}, "neighbours": {"Cu": "6 O (2 at 1.89, 2 at 1.97 and 2 at 2.67 Å) [CuO₄ square, angles 86 to 94°; 2 more O at 3.16 Å]", "Mg": "6 O at 2.01 to 2.32 Å [distorted MgO₆ trigonal prism; 1 more O at 2.94 Å]", "Ir": "6 O (2 at 1.90, 2 at 1.91 and 2 at 1.98 Å) [IrO₆ octahedron, angles 85 to 95°]", "O1": "1 Cu at 1.89 Å, 1 Ir at 1.90 Å (Cu–O–Ir 137°) and 2 Mg at 2.14 and 2.32 Å", "O2": "1 Cu at 1.97 Å, 1 Ir at 1.98 Å and 2 Mg at 2.05 and 2.12 Å", "O3": "1 Ir at 1.91 Å, 2 Mg at 2.01 and 2.08 Å and 1 Cu at 2.67 Å"}, "shortest_distances_of_other_pairs_Å": {"Cu–Mg": 3.02, "Mg–Ir": 3.06, "Mg–Mg": 3.27, "Cu–Ir": 3.53}, "lowest_mixture_of_other_formulas": [{"formula": "MgIr2O6", "space_group": "P4_2/mnm", "share_of_atoms": 0.45, "formation_energy_eV_per_atom": -1.447, "structure_is_by_analogy": true}, {"formula": "MgO", "space_group": "Fm-3m", "share_of_atoms": 0.3, "formation_energy_eV_per_atom": -3.047, "structure_is_from": "the Materials Project"}, {"formula": "CuO", "space_group": "C2/c", "share_of_atoms": 0.2, "formation_energy_eV_per_atom": -0.813, "structure_is_from": "the Materials Project"}, {"formula": "O2", "share_of_atoms": 0.05}], "energy_above_that_mixture_meV_per_atom": 47}, "notes_on_the_results": {"notes": ["DFT reaches this structure both by itself and after a learned potential has taken the relaxation's first steps. No distortion of lower symmetry was looked for, except any that an order of spins or orbitals brings, so the crystal may be unstable against one.", "Through its 6 O, Cu shares edges with 4 Mg, and corners with 4 Mg and 6 Ir. Through its 6 O, Mg shares edges with 2 Cu, 2 Mg and 2 Ir, and corners with 2 Cu, 2 Mg (Mg–O–Mg 137°) and 2 Ir. Through its 6 O, Ir shares edges with 4 Mg, and corners with 6 Cu and 4 Mg.", "The formation energy is relative to Cu's fitted energy, hcp Mg, fcc Ir and O₂'s fitted energy.", "Occupations of the d shells' natural orbitals, out of 1 for each spin, with U = 3 eV on Cu: Cu, majority 1.00, 0.99 × 3, 0.95 and minority 1.00 × 2, 0.99, 0.98, 0.40.", "The electrons with a U may settle in several states, and this is the lowest that a search found in this cell.", "The band gap is direct, at the zone-boundary point k = (0.5, 0, −0.5). Here k is in the reciprocal axes of the conventional cell.", "The crystal has moments on Ir, which has no U, and in our tests on such compounds so narrow a gap in r²SCAN+U was typically a seventh of HSE06's."]}, "run_times": {"relaxation_and_ground_state": ["The learned potential PET-MAD, first guess at the structure, which DFT may not use (20 atoms): 11 s on 4 vCPUs (Intel Xeon).", "r²SCAN+U single point (20 atoms, 48 k-points, spin-polarised): 4.1 min on 4 vCPUs (AMD EPYC).", "r²SCAN+U search for the lowest filling of the orbitals, 4 runs (20 atoms, 12 k-points, spin-polarised, light settings): 14 to 78 s each on 4 vCPUs (AMD EPYC), summing to 2.6 min.", "r²SCAN+U single point, 7 runs (20 atoms, spin-polarised): from 13 s (24 k-points, light settings) to 25 s (54 k-points) on 4 vCPUs (AMD EPYC), summing to 2.1 min.", "r²SCAN+U single point, 61 runs: from 8 s (20 atoms, 140 k-points, light settings) to 2.1 min (40 atoms, 216 k-points, spin-polarised) on 16 vCPUs (AMD EPYC), summing to 30 min.", "r²SCAN+U relaxation, 9 runs (spin-polarised): from 24 s (20 atoms, 72 k-points, 7 steps) to 1.7 min (40 atoms, 45 k-points, 9 steps) on 16 vCPUs (AMD EPYC), summing to 9.7 min.", "r²SCAN+U single point with band energies, 5 runs (20 atoms, spin-polarised): from 17 s (60 k-points, bands at 17 k-points) to 71 s (432 k-points, bands at 330 k-points) on 16 vCPUs (AMD EPYC), summing to 4.3 min.", "r²SCAN+U+SOC single point with band energies, 2 runs (20 atoms, 60 k-points): 2.1 min (bands at 17 k-points) and 9.6 min (with a search for the band edges over many further k-points) on 16 vCPUs (AMD EPYC).", "Together these used 16 vCPU-hours."]}}